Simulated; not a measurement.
{"formula": "CuGaS2", "space_group": "I-42d", "property": "the elastic constants, and the bulk, shear and Young's moduli", "method": {"name": "small strains, starting from the crystal as relaxed in LDA", "program": "our DFT code", "run_in": "LDA", "as_run": ["Our DFT code strained the relaxed crystal, in LDA."], "in_general": "The cell is strained slightly along each independent direction, its atoms are relaxed, and the elastic constants are read from the stresses, in the ground state's own method and magnetic order. The moduli are Hill's means for a dense polycrystal at 0 K. They say how a perfect crystal gives at first, and nothing of when it yields or breaks. Our DFT code, VASP or ABINIT gives the forces and stresses, and our own scripts fit the constants to them. Outside our DFT code they also relax the atoms, and they correct VASP's stress for its cutoff."}, "notes": ["Our DFT code strained the relaxed crystal, in LDA."], "values": {"bulk_modulus_in_GPa": 96, "shear_modulus_in_GPa": 41, "Young's_modulus_in_GPa": 108}, "structure": {"cell": {"a": 5.224, "c": 10.385}, "sites": [["Cu", "4a", 0, 0, 0], ["Ga", "4b", 0, 0, 0.5], ["S", "8d", 0.2442, 0.25, 0.125]], "relaxed_in": "LDA", "starting_structure": "a measured one from the Crystallography Open Database"}, "notes_on_the_results": {"notes": ["Elastic constants in GPa (atoms relaxed under strains of about 1%, x along a and y in the plane of a and b): C₁₁ = 130, C₁₂ = 78.9, C₁₃ = 79.6, C₃₃ = 131, C₄₄ = 56.8, C₆₆ = 57.4.", "A polycrystal, by Hill's mean: bulk modulus 96.3 GPa, shear modulus 41.3 GPa, Young's modulus 108 GPa, Poisson's ratio 0.31."]}, "run_times": {"this_calculation": ["Our DFT code, LDA relaxation in a fixed cell for the elastic constants, 3 runs (8 atoms, 400 k-points, 5 steps): 11 to 17 s each on 16 vCPUs (AMD EPYC), summing to 44 s.", "Our DFT code, LDA relaxation in a fixed cell for the elastic constants (8 atoms, 400 k-points, 5 steps): 39 s on 4 vCPUs (AMD EPYC).", "Together these used 14 vCPU-minutes."]}}